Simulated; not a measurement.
{"formula": "KIn2TaCl8", "space_group": "P-1", "property": "effective masses", "method": {"name": "r²SCAN+rVV10 without spin–orbit coupling or phonons, as the bare bands' conductivity masses, averaged over each edge's carriers at 300 K", "program": "The DFT code and BoltzTraP2 26.3.1"}, "notes": ["A carrier's mass is the harmonic mean over directions.", "The distance to the next band is the least at one k-point, among the states within 0.1 eV of the edge.", "Spin–orbit coupling on its heavy atoms can change the masses markedly.", "Coordinates of k are in the reciprocal axes of the conventional cell."], "caution": "Some of these results are doubtful; see the notes after them.", "structure": {"cell": {"a": 6.384, "b": 6.963, "c": 8.395, "alpha": 76.02, "beta": 80.62, "gamma": 75.72}, "sites": [["K", "1a", 0, 0, 0], ["In", "2i", 0.4308, 0.4457, 0.2627], ["Ta", "1b", 0, 0, 0.5], ["Cl", "2i", -0.0651, 0.2731, 0.2655], ["Cl", "2i", 0.0876, 0.2263, 0.6358], ["Cl", "2i", 0.3608, 0.9116, 0.3909], ["Cl", "2i", 0.4896, 0.7536, -0.0053]], "relaxed_in": "r²SCAN+rVV10", "starting_structure": "a calculated one from the Alexandria database"}, "values": {"electron_mass_mₑ": 4.4, "electron_masses_by_direction_mₑ": {"at 3° from b": 1.9, "at 19° from [1−11]": 10, "at 23° from the normal to the bc plane": 13}, "electron_mass_within_layers_mₑ": 5.2, "electron_density_of_states_mass_mₑ": 5.5, "effective_density_of_conduction_states_at_300_K_per_cm3": 3.2e+20, "conduction_bottom_at": "Γ", "distance_to_the_next_conduction_band_eV": 0.02, "hole_mass_mₑ": 1.1, "hole_masses_by_direction_mₑ": {"at 5° from [1−11]": 0.76, "at 19° from [1−1−1]": 1.2, "at 21° from [11−1]": 1.7}, "hole_mass_within_layers_mₑ": 0.93, "hole_density_of_states_mass_mₑ": 1.1, "effective_density_of_valence_states_at_300_K_per_cm3": 2.8e+19, "valence_top_at": "zone-boundary point k = (0.5, 0.5, 0)", "distance_to_the_next_valence_band_eV": 0.8}, "ground_state": {"method": "r²SCAN+rVV10", "program": "dft", "energy_above_hull_meV_per_atom": 70, "magnetic_order": "none"}, "notes_on_the_results": {"notes": ["The remaining notes are on the crystal's structure and ground state.", "The crystal's relaxation moved far from the starting structure.", "At its size, the gap in r²SCAN+rVV10 is typically 20 to 40% too narrow, by our tests, and can be under half the real one."], "on_the_method": {"known_error": "We have no test on bands as narrow as its electrons', whose masses depend strongly on the functional, and whose real carriers often hop as small polarons, while in our tests the holes' masses of nine semiconductors were 13% off HSE06's."}}, "run_times": {"this_property": ["r²SCAN+rVV10 single point with band energies, 5 runs (12 atoms, 75 k-points): from 18 s (bands at 85 k-points) to 35 s (bands at 320 k-points) on 16 vCPUs (Intel Xeon), summing to 2.1 min.", "BoltzTraP2, band interpolation and Boltzmann transport (12 atoms, 4 bands, 602 irreducible k-points): 6 s on 4 vCPUs (Intel Xeon).", "Together these used 33 vCPU-minutes."]}}